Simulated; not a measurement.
{"formula": "Sn3SbTe2", "space_group": "Immm", "property": "orbital make-up of the electronic states", "method": {"name": "r²SCAN+rVV10, with Löwdin's projections of the states", "program": "our DFT code", "known_error": "In our tests on 61 crystals, our DFT code and VASP agreed within 0.05 eV on a centre and 1 point on a share nine times in ten, but another choice of orbitals often changes a share by 10 to 60% of itself, and typically moves a centre by 0.1 eV, or by 0.3 for an early metal's d and 0.7 for a metal's p."}, "notes": ["Our DFT code projects the states on free atoms' orbitals, made orthogonal by Löwdin's method, and our own script averages over energy, so counts and shares are approximate.", "A shell's centre is the mean energy of the middle 80% of its filled states, over all its element's atoms, and its marks are the means around their 10% and 90% points. Its count includes its share of the bonds, so a formally empty shell has one too.", "Energies are from the Fermi level, and states are counted down to −17 eV. A shell may have gaps between its marks, so its centre is a mean and needn't be a level. Weight in a distant band can pull a mark far out, and the centre too.", "Densities of states are of both spins, and are converged to about 5%, except beside narrow peaks and in dips. Those at the Fermi level are averaged over about 0.1 eV, so beside a steep edge they take in its tail.", "The rest of the states lies in shells that aren't named, such as most elements' outer s, or in no orbital, as between the atoms.", "These states are calculated without spin–orbit coupling, which would split Sb 5p, Sn 5p and Te 5p."], "structure": {"cell": {"a": 4.409, "b": 6.19, "c": 13.308}, "sites": [["Sn", "2a", 0, 0, 0], ["Sn", "4i", 0, 0, 0.3424], ["Sb", "2d", 0.5, 0, 0.5], ["Te", "4j", 0.5, 0, 0.1672]], "relaxed_in": "r²SCAN+rVV10", "starting_structure": "a calculated one from the Alexandria database"}, "values": {"filled_shells": {"Sn 5s": {"electrons_per_atom": 1.8, "centre_eV": -6.46, "lower_mark_eV": -9.9, "upper_mark_eV": -1.2}, "Sn 5p": {"electrons_per_atom": 2.1, "centre_eV": null, "lower_mark_eV": null, "upper_mark_eV": -0.9}, "Sb 5s": {"electrons_per_atom": 1.6, "centre_eV": -9.24, "lower_mark_eV": -10.6, "upper_mark_eV": -4.7}, "Sb 5p": {"electrons_per_atom": 3.4, "centre_eV": -2.89, "lower_mark_eV": -7.3, "upper_mark_eV": -0.6}, "Te 5s": {"electrons_per_atom": 1.8, "centre_eV": -11.46, "lower_mark_eV": -12.4, "upper_mark_eV": -7.0}, "Te 5p": {"electrons_per_atom": 4.3, "centre_eV": -3.01, "lower_mark_eV": -6.5, "upper_mark_eV": -0.9}}, "states_at_the_fermi_level_per_eV_per_atom": 0.42, "mean_states_per_eV_per_atom_in_ranges_from_the_fermi_level": {"−1.5 to 0 eV": 0.49, "−0.3 to 0 eV": 0.45, "0 to 0.3 eV": 0.38, "0 to 1.5 eV": 0.33}, "shares_at_the_fermi_level_percent": {"Te 5p": 27, "Sn 5p": 25, "Sb 5p": 23, "Sn 5s": 20, "Te 5s": 2, "Sb 5s": 1, "the rest": 3}, "states_at_the_fermi_level_per_eV_per_atom_of_its_element": {"Sn 5s": 0.17, "Sn 5p": 0.21, "Sb 5s": 0.026, "Sb 5p": 0.58, "Te 5s": 0.021, "Te 5p": 0.34}}, "ground_state": {"method": "r²SCAN+rVV10", "program": "our DFT code", "energy_above_hull_meV_per_atom": 23, "magnetic_order": "none"}, "notes_on_the_results": {"notes": ["Part of Sn 5p lies far down, among the s bands, which pull its lower mark down to −10.4 eV, and can pull its centre too, which comes out at −3.67 eV, so neither is given as a value.", "Within 1.5 eV of the Fermi level the density of states, per eV and atom and averaged over about 0.1 eV, is highest (0.72) at +1.35 eV. Within 1.5 eV of the Fermi level it is lowest (0.013) at +0.75 eV."]}, "run_times": {"this_property": ["Our DFT code, r²SCAN+rVV10 single point with density of states (6 atoms, 9×9×9 k-mesh, 16×16×16 k-mesh for the density of states): 53 s on 16 vCPUs (Intel Xeon)."]}}